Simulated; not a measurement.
{"formula": "Ba6Au3Sn", "space_group": "P2_1/m", "property": "Mössbauer parameters", "of": {"nucleus": "197Au"}, "method": {"name": "r²SCAN", "program": "dft", "known_error": "Those of linear gold(I) were 11 to 38% too small, and those of square-planar gold(III) up to 1.9 mm/s off, most of all where the measured one is near zero."}, "notes": ["Spin–orbit coupling is left out, which can move the gradients at and beside Au and Sn. In our tests it moved some heavy elements' by next to nothing, and Bi's in Bi₂Se₃ by over half.", "Where the asymmetry is near 1, the signs and Vzz's axis say little.", "The line was fitted to shifts from −1.47 to +2.45 mm/s, so one outside that range may be further off."], "values": {"sites": {"Au1": {"isomer_shift_mm_per_s": null, "quadrupole_splitting_mm_per_s": -0.4, "Vzz_1e21_V_per_m2": -3.46, "asymmetry": 0.78, "Vzz_axis": "along b"}, "Au2": {"isomer_shift_mm_per_s": null, "quadrupole_splitting_mm_per_s": 0.71, "Vzz_1e21_V_per_m2": 5.76, "asymmetry": 1.0}, "Au3": {"isomer_shift_mm_per_s": null, "quadrupole_splitting_mm_per_s": 0.94, "Vzz_1e21_V_per_m2": 7.77, "asymmetry": 0.97, "Vzz_axis": "at 49° to its shortest bond (to Ba)"}}}, "structure": {"cell": {"a": 13.335, "b": 4.95, "c": 13.772, "beta": 109.49}, "sites": [["Ba", "2e", 0.0271, 0.25, 0.3901], ["Ba", "2e", 0.1052, 0.25, 0.9423], ["Ba", "2e", 0.385, 0.25, 0.5415], ["Ba", "2e", 0.5781, 0.25, 0.9001], ["Ba", "2e", 0.6951, 0.25, 0.242], ["Ba", "2e", 0.7644, 0.25, 0.7277], ["Au", "2e", 0.06, 0.25, 0.1657], ["Au", "2e", 0.3435, 0.25, 0.9233], ["Au", "2e", 0.8161, 0.25, 0.497], ["Sn", "2e", 0.446, 0.25, 0.2973]], "relaxed_in": "r²SCAN", "starting_structure": "a calculated one from the Alexandria database"}, "ground_state": {"method": "r²SCAN", "program": "dft", "energy_above_hull_meV_per_atom": 65, "magnetic_order": "none"}, "notes_on_the_results": {"notes": ["The parameters are for atoms at rest. Velocities are for the γ ray of 77.3 keV. The splitting has the sign of eQVzz, for the ground level's tabulated quadrupole moment Q of +547 mb (Stone, IAEA, INDC(NDS)-0833, 2021). A site's number counts its element's sites in the structure's order.", "At Au1 the isomer shift comes out as +8.53 mm/s.", "At Au2 the isomer shift comes out as +8.70 mm/s.", "At Au2 the asymmetry is so near 1 that the quadrupole splitting and Vzz have no sign.", "At Au3 the isomer shift comes out as +7.80 mm/s.", "By Löwdin's projections in the DFT code, Au1's d orbitals hold 9.72 electrons, and dxy + dx²−y² − (dxz + dyz)/2 − dz² is 0.00, with z along the axis of Vzz; Au2's d orbitals hold 9.72 electrons, and dxy + dx²−y² − (dxz + dyz)/2 − dz² is 0.00, with z along the axis of Vzz; Au3's d orbitals hold 9.72 electrons, and dxy + dx²−y² − (dxz + dyz)/2 − dz² is 0.00, with z along the axis of Vzz. These counts move charge from anions to cations, so they compare only between sites with like neighbours, and to about 0.03 electron. A positive imbalance makes Vzz more positive, but uneven p orbitals, which aren't counted, often outweigh it.", "The isomer shift is against a source in Pt, from the density at the nucleus by a straight line that is fitted to the measured shifts of 12 sites. It misses those by nearly a fifth of their range, so the shift isn't given as a value."]}, "run_times": {"this_property": ["r²SCAN single point with electric field gradients (20 atoms, 216 k-points): 48 s on 16 vCPUs (Intel Xeon).", "r²SCAN single point with electric field gradients on a coarser k-mesh as a check (20 atoms, 120 k-points): 4.2 min on 4 vCPUs (Intel Xeon).", "r²SCAN single point (20 atoms, 120 k-points): 50 s on 16 vCPUs (AMD EPYC).", "Together these used 43 vCPU-minutes."]}}